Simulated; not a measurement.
{"formula": "NH4BH4", "space_group": "Pma2", "property": "spin–orbit splittings at the band edges", "method": {"name": "r²SCAN with spin–orbit coupling", "program": "dft", "known_error": "In our tests on 11 semiconductors with no atom heavier than tellurium, r²SCAN's split-off energies were typically 5% under the measured ones (in Carrier and Wei, arXiv:cond-mat/0403409), while its gaps are usually too narrow, and its spin splittings have had only one test against measurement (Sakano et al., arXiv:1205.3005)."}, "notes": ["The bands, and so the gap, were made self-consistent with spin–orbit coupling, with no atom moved.", "Coordinates of k are in the reciprocal axes of the conventional cell.", "The remaining notes are on the crystal's structure and ground state.", "In a crystal of molecules, the gap in r²SCAN+rVV10 was typically 35 to 45% narrower than by G₀W₀ in our tests."], "values": {"r²SCAN_gap_without_the_coupling_eV": 6.14, "r²SCAN_gap_with_the_coupling_eV": 6.14, "valence_top_at": "zone-boundary point k = (0, 0.5, 0)", "conduction_bottom_at": "zone-boundary point k = (0, 0.5, 0)", "valence_spin_splitting_meV": 0, "valence_spin_splitting_coefficient_α_eV_Å": "under 0.05", "conduction_spin_splitting_meV": 0, "conduction_spin_splitting_coefficient_α_eV_Å": "under 0.05"}, "structure": {"cell": {"a": 8.289, "b": 4.041, "c": 3.99}, "sites": [["N", "2a", 0, 0, 0], ["H", "2c", 0.25, 0.1774, 0.4932], ["H", "2c", 0.25, 0.4888, 0.878], ["H", "4d", 0.0776, 0.1332, 0.1487], ["H", "4d", 0.0659, 0.8407, 0.8515], ["H", "4d", 0.1301, 0.6041, 0.4595], ["B", "2c", 0.25, 0.4704, 0.572]], "relaxed_in": "r²SCAN+rVV10", "starting_structure": "a calculated one from the Materials Project"}, "ground_state": {"method": "r²SCAN+rVV10", "program": "dft", "energy_above_hull_meV_per_atom": 67, "magnetic_order": "none"}, "notes_on_the_results": {"notes": ["Without the coupling, neither edge is a threefold level that lies clear of the other bands, so no split-off energy is given.", "Spins at the valence edge: the band's two branches lie within 1 meV of each other. Near the zone-boundary point k = (0, 0.5, 0) they have no splitting that is linear in k, or one with a coefficient under 0.05 eV Å.", "Spins at the conduction edge: the band's two branches lie within 1 meV of each other. Near the zone-boundary point k = (0, 0.5, 0) they have no splitting that is linear in k, or one with a coefficient under 0.05 eV Å."]}, "run_times": {"this_property": ["r²SCAN single point, 2 runs (20 atoms): 8 s (64 k-points) and 15 s (294 k-points) on 4 vCPUs (Intel Xeon).", "r²SCAN single point with band energies (20 atoms, 64 k-points, bands at 103 k-points): 6 s on 16 vCPUs (AMD EPYC).", "r²SCAN single point with band energies (20 atoms, 64 k-points, bands at 4 k-points): 16 s on 4 vCPUs (Intel Xeon).", "r²SCAN+SOC single point with band energies (20 atoms, 64 k-points, with a search for the band edges over many further k-points): 10 s on 16 vCPUs (AMD EPYC).", "Together these used 6.9 vCPU-minutes."]}}